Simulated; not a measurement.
{"formula": "C7H4BrN", "space_group": "P2_1/c", "property": "Bader charges", "method": {"name": "r²SCAN+rVV10, with Bader's analysis of the density", "program": "our DFT code", "known_error": "In our tests on over 100 crystals, our DFT code's and VASP's mean charges of an element differed by 0.01 e in the median, and by about 0.3 e at most, in perchlorates, where our DFT code's match a calculation with all the electrons."}, "notes": ["Sites are numbered by element in the order of the structure's list, and are given only where an element's atoms differ by 0.05 e or more.", "A Bader charge is not an oxidation state: in a salt it's usually smaller, and in an alloy it also counts how the atoms share the space.", "Our own script averages the atoms' charges, and gives any maximum of the density on a bond between two like atoms of a non-metal or metalloid to those atoms.", "The remaining notes are on the crystal's structure and ground state.", "In a crystal of molecules, the gap in r²SCAN+rVV10 was typically 35 to 45% narrower than by G₀W₀ in our tests."], "values": {"mean_charges_e": {"C": 0.13, "H": 0.1, "N": -1.27, "Br": -0.05}, "charges_of_unlike_sites_e": {"C1": -0.01, "C2": -0.02, "C3": 0.03, "C4": -0.01, "C5": 0.12, "C6": -0.09, "C7": 0.93}, "mean_basin_volumes_Å3": {"C": 10.7, "H": 6.3, "N": 23.3, "Br": 33.4}}, "structure": {"cell": {"a": 3.828, "b": 10.081, "c": 16.318, "beta": 95.21}, "sites": [["C", "4e", 0.0215, 0.1355, 0.3396], ["C", "4e", 0.0775, 0.1943, 0.483], ["C", "4e", 0.092, 0.6857, 0.5349], ["C", "4e", 0.1332, 0.105, 0.4205], ["C", "4e", 0.1436, 0.7428, 0.6796], ["C", "4e", 0.199, 0.6542, 0.6158], ["C", "4e", 0.2517, 0.7114, 0.7629], ["H", "4e", 0.0631, 0.0668, 0.2905], ["H", "4e", 0.1391, 0.6172, 0.4861], ["H", "4e", 0.1671, 0.1721, 0.5465], ["H", "4e", 0.2649, 0.0114, 0.4338], ["N", "4e", 0.3391, 0.688, 0.8312], ["Br", "4e", 0.41, 0.0126, 0.1401]], "relaxed_in": "r²SCAN+rVV10", "starting_structure": "a measured one from the Crystallography Open Database"}, "ground_state": {"method": "r²SCAN+rVV10", "program": "our DFT code", "energy_above_hull_meV_per_atom": 387, "magnetic_order": "none"}, "notes_on_the_results": {"notes": ["The remaining notes are on the crystal's structure and ground state.", "Its volume ends 5% smaller than in the measured structure from which it began. The calculation leaves out thermal and zero-point expansion."]}, "run_times": {"this_property": ["Our DFT code, r²SCAN+rVV10 single point with Bader charges (52 atoms, 64 k-points): 30 s on 16 vCPUs (AMD EPYC)."]}}